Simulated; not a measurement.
{"material": "amorphous SiO₂/largely crystalline HfO₂ with an oxide layer of Zr, at 10.9×10¹⁴ cations/cm²", "family": "thinner and thicker dipole layers between amorphous silica and largely crystalline hafnia", "design": {"dopant": "Zr", "codopant": null, "share": 50, "cations": 12}, "added_cations_1e14_per_cm2": {"Zr": 10.88}, "method": "Learned potentials made this structure. NEP89 quenched the two films, and PET-MAD relaxed them, and then, with every mass set to 25 u, melted the middle of the stack at 5000 K, held it at 3200 K for 4.5 ps, cooled it to 1400 K in 9 ps and then to 100 K, and relaxed it. r²SCAN at 500 eV (PAW, Γ point, dipole correction) then relaxed it for up to 12 steps, towards 0.12 eV/Å. Atoms tagged 0 stayed where the potentials put them, and those tagged 2 moved as one body. The undoped stacks' and crystalline oxides' values were calculated beforehand in the DFT code, with the same PAW files. A threshold shift is the vacuum step of a blank, which is the same stack with a layer of HfO₂, less this stack's. The blank's layer has as many cations as this one. What HSE06 adds to the blank is taken from a blank with eight. No cell was tested for whether bonds still join the silica to the hafnia.", "check_against_measurements": "At this dose the method failed its check. With La, Al and Y, mean shifts from the blank were 0.37 V off, where predicting no shift gives 0.29, though the three came out in the measured order. From the stack with no layer, which wasn't the check's zero, they were 0.20 V off. The measured values were interpolated or scaled from other doses, and the other elements and quantities are unchecked at this one. No measured shift was compared for Zr.", "limits": "There is no silicon channel, gate metal or fixed charge, and the layer was put at the interface by hand. The potentials have no explicit long-range electrostatics. PET-MAD's energies favour large dipoles more than r²SCAN's do, so it probably exaggerates differences between layers. The slab's free faces can set its gap. The melt's height is fixed by an assumed volume for each oxide, which the added thickness mostly repeats.", "note": "This is one small glass. Its step scatters from glass to glass by 0.6 to 1.2 V, depending on the layer, so only the mean of many is a prediction. A state's shares are as the DFT code divides it among the atoms, and another division would give other shares.", "zero_of_the_shifts": "The blank only adds HfO₂ to HfO₂, which should shift nothing, yet its vacuum step lies 0.41 ± 0.05 V from that of the stack with no layer, for an unknown cause. So the zero of these shifts is unsure by about that much, and those from the blank were mostly more negative than the measured ones. This layer's mean shift is negative from the blank and positive from the stack with no layer, so the calculation doesn't show which way it moves a threshold.", "threshold_shift_of_all_cells_V": {"mean": -0.118, "standard_error": 0.066, "cells": 128, "mean_from_the_stack_with_no_layer": 0.292}, "r2SCAN": {"vacuum_step_hafnia_less_silica_eV": -2.638, "slab_gap_eV": 3.612, "highest_filled_state_shares": {"O": 0.97, "Si": 0.03, "Hf": 0.0, "Zr": 0.0}, "lowest_empty_state_shares": {"O": 0.4, "Si": 0.0, "Hf": 0.58, "Zr": 0.02}, "threshold_shift_V": 1.292, "largest_force_left_eV_per_angstrom": 0.102, "dopants": {"Zr": {"effective_coordination_number": 4.85, "oxygen_bond_angstrom": 2.056, "share_of_its_oxygens_on_Si": 0.38, "share_of_its_oxygens_on_Hf": 0.35}}, "Si_O_Si_bridges": 41, "oxygens_on_one_Si": 14, "O_O_bonds": 0}, "HSE06_on_that_structure": {"vacuum_step_hafnia_less_silica_eV": -2.811, "slab_gap_eV": 4.707}, "structure_from_the_learned_potentials": {"cell_angstrom": [10.5, 10.5, 31.0], "elements": "O Si Si Si O O O Si O O O O O O O Si O O Si Si O O Si O O Si O O Si O Si O Si O Si O O O Si O O O O O Si Si O O O Si O O O O Si O O Si O O O O O Si O Si O Si Si Si O O O O Hf O O O Hf Hf O Hf O Hf Hf O O Hf O O O O Hf O O O O Hf Hf O O O Hf O O Hf O O O O Hf O Hf Hf O O Hf Hf Hf O O O O O O O O O Hf O O Hf Hf Hf Hf O O O O Hf O O O O O O O O Zr O Zr O O O Zr Zr O O O Zr O O Zr Zr O O O Zr Zr O O Zr Zr O Zr O O O O O", "tags": "000101011001010100111011011100010111100000010000100101010111101011000101121212111112222212121112122222221121222112121211212212111121221211222111111111111111111111111111111111111111", "positions_angstrom": [[7.743, 0.365, 5.808], [9.655, 6.299, 8.427], [7.18, 1.645, 6.683], [8.232, 6.78, 11.123], [1.966, 5.513, 6.01], [2.565, 3.95, 9.925], [10.245, 7.582, 7.642], [10.147, 6.818, 15.138], [0.107, 6.323, 13.59], [6.762, 8.245, 5.614], [7.498, 1.3, 8.261], [2.821, 0.514, 11.16], [8.402, 5.485, 7.776], [6.29, 9.712, 12.619], [0.429, 5.288, 8.348], [10.408, 0.176, 12.618], [3.124, 0.401, 7.035], [3.268, 7.054, 7.772], [5.264, 3.956, 13.34], [2.011, 4.204, 11.414], [6.73, 6.57, 10.649], [9.973, 4.476, 6.057], [5.254, 6.294, 11.268], [5.225, 4.841, 11.971], [5.882, 6.712, 7.601], [9.932, 5.047, 12.742], [8.363, 8.188, 11.888], [7.386, 10.122, 10.333], [1.796, 0.036, 7.904], [5.55, 1.588, 6.484], [4.544, 6.226, 8.359], [10.341, 8.299, 15.769], [3.195, 3.532, 8.451], [9.279, 6.74, 9.914], [0.126, 2.682, 14.46], [0.28, 1.666, 13.2], [9.622, 3.942, 13.942], [1.057, 1.199, 8.799], [6.973, 10.341, 8.81], [4.412, 6.795, 5.474], [4.245, 4.676, 7.977], [9.366, 8.758, 5.622], [4.045, 2.17, 8.56], [4.966, 2.373, 13.084], [7.913, 9.271, 6.203], [8.308, 4.665, 6.379], [7.144, 5.593, 5.575], [2.264, 9.379, 8.95], [2.428, 2.973, 12.368], [2.872, 6.86, 6.195], [5.365, 10.351, 8.452], [4.377, 6.351, 9.938], [7.734, 9.245, 7.851], [3.941, 9.608, 13.624], [6.051, 6.814, 5.989], [0.307, 10.436, 11.044], [7.751, 3.126, 6.353], [7.704, 9.67, 11.854], [8.582, 6.397, 15.359], [4.787, 7.526, 12.186], [3.319, 5.716, 19.528], [1.903, 3.441, 7.439], [8.556, 5.565, 12.144], [0.908, 4.65, 6.916], [0.36, 4.403, 11.593], [5.23, 8.654, 13.255], [0.64, 10.018, 6.933], [0.274, 8.526, 6.442], [4.538, 0.976, 7.602], [1.64, 0.132, 10.143], [1.712, 7.989, 5.804], [8.785, 0.091, 12.624], [6.066, 4.067, 21.804], [2.21, 5.782, 23.704], [9.905, 2.293, 21.433], [10.183, 2.287, 23.498], [3.257, 9.196, 19.577], [2.211, 9.283, 23.707], [4.584, 2.224, 21.423], [4.628, 5.84, 21.399], [4.286, 0.942, 17.318], [9.878, 5.754, 21.439], [8.575, 9.312, 19.795], [3.676, 9.281, 25.105], [6.341, 0.538, 24.003], [7.456, 2.289, 23.705], [4.928, 5.787, 23.521], [6.341, 7.536, 24.003], [8.544, 2.386, 19.735], [4.971, 0.535, 25.477], [4.165, 3.57, 17.182], [7.787, 4.038, 25.522], [9.933, 9.336, 21.403], [6.43, 4.039, 18.414], [0.847, 4.021, 21.879], [7.453, 9.288, 23.708], [9.782, 0.172, 17.604], [3.676, 2.281, 25.105], [8.933, 2.286, 25.086], [10.226, 7.537, 25.452], [7.785, 0.539, 25.52], [10.182, 5.786, 23.498], [3.675, 5.781, 25.103], [4.928, 9.287, 23.522], [0.824, 7.54, 21.711], [1.983, 0.622, 19.943], [2.528, 7.531, 25.521], [8.766, 0.564, 21.602], [2.528, 4.032, 25.521], [4.972, 7.533, 25.478], [1.097, 0.532, 23.986], [1.773, 1.009, 17.963], [1.938, 7.545, 19.969], [1.096, 4.031, 23.983], [3.5, 0.455, 21.461], [2.528, 0.531, 25.526], [7.331, 4.06, 20.228], [8.933, 5.785, 25.085], [2.074, 3.944, 20.155], [4.957, 7.308, 17.523], [10.227, 4.033, 25.454], [8.79, 7.551, 21.559], [10.224, 0.536, 25.453], [4.972, 4.035, 25.479], [6.073, 7.568, 21.811], [4.929, 2.288, 23.522], [6.026, 0.468, 21.853], [3.557, 4.083, 21.594], [4.641, 9.245, 21.361], [3.484, 7.508, 21.474], [2.211, 2.28, 23.707], [7.4, 7.558, 20.048], [1.096, 7.532, 23.983], [8.932, 9.286, 25.085], [7.296, 0.488, 20.169], [7.455, 5.787, 23.706], [0.72, 5.567, 19.918], [8.804, 4.02, 21.714], [7.786, 7.536, 25.52], [6.341, 4.037, 24.004], [10.182, 9.286, 23.498], [7.214, 2.568, 16.332], [0.808, 0.496, 21.8], [9.843, 2.005, 15.669], [5.936, 2.129, 19.93], [6.746, 4.089, 13.955], [8.485, 5.732, 19.858], [2.786, 9.138, 16.699], [7.763, 4.409, 15.565], [4.159, 4.561, 14.381], [2.259, 9.181, 14.805], [5.957, 9.288, 19.773], [1.634, 3.905, 18.001], [0.786, 9.663, 13.502], [4.935, 5.339, 17.969], [2.599, 2.159, 16.676], [0.77, 7.31, 18.239], [6.3, 5.519, 16.364], [6.077, 9.418, 16.631], [8.907, 1.928, 17.463], [2.501, 5.518, 12.242], [2.67, 7.255, 14.629], [6.692, 7.594, 16.253], [9.866, 8.781, 17.855], [0.736, 2.31, 19.978], [7.248, 0.846, 18.164], [0.689, 9.336, 19.766], [2.385, 5.39, 14.22], [0.25, 5.245, 17.818], [3.274, 2.308, 19.825], [8.105, 7.693, 17.908], [5.762, 2.204, 17.722], [4.425, 9.365, 17.693], [5.964, 7.843, 14.434], [3.316, 1.321, 12.969], [0.678, 5.802, 15.922], [2.646, 0.982, 14.927], [1.492, 3.4, 15.02], [9.182, 4.107, 17.315], [5.922, 5.97, 19.826]]}, "structure_after_r2SCAN": {"cell_angstrom": [10.5, 10.5, 31.0], "elements": "O Si Si Si O O O Si O O O O O O O Si O O Si Si O O Si O O Si O O Si O Si O Si O Si O O O Si O O O O O Si Si O O O Si O O O O Si O O Si O O O O O Si O Si O Si Si Si O O O O Hf O O O Hf Hf O Hf O Hf Hf O O Hf O O O O Hf O O O O Hf Hf O O O Hf O O Hf O O O O Hf O Hf Hf O O Hf Hf Hf O O O O O O O O O Hf O O Hf Hf Hf Hf O O O O Hf O O O O O O O O Zr O Zr O O O Zr Zr O O O Zr O O Zr Zr O O O Zr Zr O O Zr Zr O Zr O O O O O", "tags": "000101011001010100111011011100010111100000010000100101010111101011000101121212111112222212121112122222221121222112121211212212111121221211222111111111111111111111111111111111111111", "positions_angstrom": [[7.743, 0.365, 5.808], [9.655, 6.299, 8.427], [7.18, 1.645, 6.683], [8.294, 6.743, 11.135], [1.966, 5.513, 6.01], [2.592, 3.924, 9.913], [10.245, 7.582, 7.642], [10.3, 6.696, 15.079], [0.233, 6.224, 13.532], [6.762, 8.245, 5.614], [7.498, 1.3, 8.261], [2.847, 0.491, 11.132], [8.402, 5.485, 7.776], [6.349, 9.655, 12.629], [0.429, 5.288, 8.348], [10.459, 0.114, 12.583], [3.124, 0.401, 7.035], [3.268, 7.054, 7.772], [5.398, 3.878, 13.275], [2.089, 4.151, 11.402], [6.805, 6.518, 10.639], [9.973, 4.476, 6.057], [5.328, 6.23, 11.236], [5.333, 4.759, 11.907], [5.882, 6.712, 7.601], [10.016, 4.966, 12.714], [8.409, 8.155, 11.898], [7.397, 10.101, 10.333], [1.796, 0.036, 7.904], [5.55, 1.588, 6.484], [4.544, 6.226, 8.359], [10.516, 8.165, 15.727], [3.195, 3.532, 8.451], [9.337, 6.727, 9.929], [0.313, 2.593, 14.386], [0.397, 1.615, 13.093], [9.745, 3.846, 13.929], [1.057, 1.199, 8.799], [6.973, 10.341, 8.81], [4.412, 6.795, 5.474], [4.245, 4.676, 7.977], [9.366, 8.758, 5.622], [4.045, 2.17, 8.56], [5.087, 2.293, 13.044], [7.913, 9.271, 6.203], [8.308, 4.665, 6.379], [7.144, 5.593, 5.575], [2.264, 9.379, 8.95], [2.564, 2.945, 12.362], [2.872, 6.86, 6.195], [5.365, 10.351, 8.452], [4.418, 6.337, 9.937], [7.734, 9.245, 7.851], [4.003, 9.506, 13.59], [6.051, 6.814, 5.989], [0.341, 10.335, 11.021], [7.751, 3.126, 6.353], [7.751, 9.639, 11.842], [8.737, 6.279, 15.293], [4.858, 7.444, 12.174], [3.499, 5.523, 19.438], [1.903, 3.441, 7.439], [8.641, 5.52, 12.148], [0.908, 4.65, 6.916], [0.444, 4.301, 11.591], [5.303, 8.569, 13.233], [0.64, 10.018, 6.933], [0.274, 8.526, 6.442], [4.538, 0.976, 7.602], [1.659, 0.094, 10.125], [1.712, 7.989, 5.804], [8.832, 0.07, 12.609], [6.259, 3.848, 21.684], [2.398, 5.561, 23.584], [10.094, 2.082, 21.312], [10.371, 2.066, 23.378], [3.453, 8.993, 19.484], [2.398, 9.062, 23.587], [4.782, 2.011, 21.298], [4.817, 5.63, 21.28], [4.481, 0.77, 17.189], [10.062, 5.536, 21.322], [8.768, 9.106, 19.699], [3.864, 9.06, 24.985], [6.528, 0.318, 23.883], [7.644, 2.069, 23.585], [5.116, 5.567, 23.401], [6.528, 7.315, 23.883], [8.737, 2.18, 19.628], [5.159, 0.314, 25.357], [4.356, 3.396, 17.085], [7.974, 3.818, 25.402], [10.124, 9.129, 21.291], [6.641, 3.829, 18.288], [1.038, 3.802, 21.767], [7.641, 9.067, 23.588], [9.988, -0.009, 17.562], [3.864, 2.06, 24.985], [9.121, 2.066, 24.966], [10.413, 7.316, 25.332], [7.973, 0.318, 25.4], [10.369, 5.565, 23.378], [3.863, 5.561, 24.983], [5.116, 9.066, 23.402], [1.02, 7.322, 21.598], [2.177, 0.409, 19.831], [2.716, 7.31, 25.401], [8.956, 0.357, 21.487], [2.716, 3.811, 25.401], [5.159, 7.312, 25.358], [1.284, 0.311, 23.866], [1.985, 0.822, 17.876], [2.143, 7.337, 19.865], [1.284, 3.811, 23.863], [3.698, 0.243, 21.357], [2.716, 0.31, 25.406], [7.524, 3.846, 20.1], [9.121, 5.565, 24.965], [2.269, 3.732, 20.043], [5.129, 7.132, 17.432], [10.414, 3.812, 25.334], [8.986, 7.338, 21.44], [10.412, 0.315, 25.333], [5.159, 3.814, 25.359], [6.268, 7.354, 21.697], [5.117, 2.068, 23.402], [6.226, 0.261, 21.738], [3.751, 3.875, 21.478], [4.837, 9.037, 21.246], [3.681, 7.303, 21.377], [2.399, 2.059, 23.587], [7.597, 7.343, 19.926], [1.283, 7.312, 23.863], [9.12, 9.065, 24.965], [7.49, 0.281, 20.041], [7.643, 5.566, 23.586], [0.901, 5.339, 19.813], [8.989, 3.806, 21.602], [7.974, 7.315, 25.4], [6.528, 3.816, 23.884], [10.369, 9.065, 23.378], [7.448, 2.378, 16.188], [0.999, 0.284, 21.691], [10.14, 1.838, 15.617], [6.116, 1.911, 19.799], [6.887, 3.991, 13.887], [8.676, 5.516, 19.749], [2.979, 8.991, 16.609], [7.952, 4.246, 15.47], [4.32, 4.514, 14.328], [2.319, 9.094, 14.75], [6.152, 9.088, 19.661], [1.819, 3.716, 17.891], [0.805, 9.606, 13.498], [5.143, 5.151, 17.858], [2.77, 2.016, 16.603], [0.962, 7.109, 18.159], [6.501, 5.356, 16.29], [6.301, 9.248, 16.596], [9.118, 1.737, 17.354], [2.599, 5.48, 12.18], [2.712, 7.174, 14.551], [6.868, 7.433, 16.154], [10.057, 8.599, 17.797], [0.928, 2.1, 19.865], [7.448, 0.663, 18.045], [0.884, 9.131, 19.662], [2.526, 5.298, 14.141], [0.424, 5.055, 17.721], [3.464, 2.096, 19.726], [8.298, 7.494, 17.835], [5.975, 2.007, 17.566], [4.615, 9.189, 17.602], [6.04, 7.732, 14.396], [3.426, 1.253, 12.911], [0.816, 5.664, 15.852], [2.739, 0.888, 14.853], [1.664, 3.33, 14.927], [9.365, 3.913, 17.234], [6.118, 5.755, 19.716]]}, "run_times": ["melt and quench of 2 cells with the learned potential PET-MAD, 64 runs (180 atoms): 3,702 to 5,894 s each on 4 vCPUs (AMD EPYC, Intel Xeon).", "r²SCAN relaxation, 128 runs (180 atoms): 91 to 1,520 s each on 16 vCPUs (AMD EPYC, Intel Xeon).", "HSE06 single point, 4 runs (180 atoms): 464 to 622 s each on 16 vCPUs (AMD EPYC)."]}